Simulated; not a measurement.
{"formula": "Y2Mo3O12", "space_group": "P-42_1m", "property": "point defect", "of": {"defect": "C on O's site", "site": ["O", "4e", 0.3734, 0.8734, 0.6904]}, "method": {"name": "HSE06 supercell at one k-point, with the atoms held where r²SCAN left them after a search in PBEsol, and corrected for its size", "program": "VASP 6.6.1, with our DFT code for the band gap and the permittivities, and pydefect 0.10.1 for the correction"}, "notes": ["The remaining notes are on the crystal's structure and ground state.", "A real form can lie above another if it is made at high pressure or temperature. DFT can also misrank two forms, as r²SCAN puts rutile above anatase, and hcp Co above bcc.", "In a wide-gap oxide of Ti, V, Nb, Ta, Mo or W, the gap in r²SCAN is typically 0 to 15% below the measured edge of absorption, by our tests."], "caution": "Some of these results are doubtful; see the notes after them.", "structure": {"cell": {"a": 7.366, "c": 10.569}, "sites": [["Y", "4e", 0.1865, 0.6865, 0.2615], ["Mo", "2a", 0, 0, 0], ["Mo", "4e", 0.2069, 0.7069, 0.6444], ["O", "4e", 0.1946, 0.6946, 0.4789], ["O", "4e", 0.3734, 0.8734, 0.6904], ["O", "8f", 0.0045, 0.225, 0.704], ["O", "8f", 0.0407, 0.8095, 0.0967]], "relaxed_in": "r²SCAN", "starting_structure": "a calculated one from the Materials Project"}, "values": {"host_band_gap_eV": 5.02, "stable_charges": [4, 3, 2, 1, -1, -2], "further_charges_may_be_stable": true, "transition_levels": [{"charges": "+4/+3", "above_valence_band_eV": 1.28, "below_conduction_band_eV": 3.74}, {"charges": "+3/+2", "above_valence_band_eV": 2.18, "below_conduction_band_eV": 2.84}, {"charges": "+2/+1", "above_valence_band_eV": 2.97, "below_conduction_band_eV": 2.05}, {"charges": "+1/-1", "above_valence_band_eV": 3.4, "below_conduction_band_eV": 1.63}, {"charges": "-1/-2", "above_valence_band_eV": 4.29, "below_conduction_band_eV": 0.74}]}, "ground_state": {"method": "r²SCAN", "program": "our DFT code", "energy_above_hull_meV_per_atom": 8, "magnetic_order": "none"}, "notes_on_the_results": {"notes": ["Charges from +4 to −2 were calculated, in a supercell of 68 atoms whose images lie 10.4 Å apart. There, at one mean-value k-point, away from Γ, VASP relaxed 25 defect structures with PBEsol, and then, with r²SCAN, the best at each charge that the defect held. A relaxation stops, often at its first step in the second functional, once it is predicted to gain under 4 meV more in the first or 8 meV in the second, and that gain is counted. One that runs out of steps may have up to 50 meV left. The size correction (after Kumagai and Oba) uses a static permittivity of 8.0 to 8.3 by axis. Of three sites it is on the one that is lowest at a charge of −2, by 0.02 and 1.03 eV in PBEsol. Its other charges were started only there, and on another site its levels may differ. Of the four sites that O has, only three were calculated.", "VASP then ran HSE06 on seven of the defect's structures and on the perfect cell, with the atoms held. Those are the states that were stable in r²SCAN or might become so, and the hybrid hasn't tested any other charge. The valence-band top is the perfect cell's highest level, moved by r²SCAN's step from its k-point to the true top, and the gap of 5.0 eV is HSE06's by our DFT code.", "As the Fermi level rises through the gap, the defect's charge goes from +4 to +3, then +2, then +1, then −1, then −2. (+4/+3) lies 1.28 eV above the valence-band top and 3.74 eV below the conduction-band bottom. (+3/+2) lies 2.18 eV above the valence-band top and 2.84 eV below the conduction-band bottom. (+2/+1) lies 2.97 eV above the valence-band top and 2.05 eV below the conduction-band bottom. (+1/−1) lies 3.40 eV above the valence-band top and 1.63 eV below the conduction-band bottom. It takes more than one electron at once (negative U), and there the charge 0 lies 0.30 eV higher. (−1/−2) lies 4.29 eV above the valence-band top and 0.74 eV below the conduction-band bottom.", "Counting from the valence-band top, the study from r²SCAN's energies, in the same gap, has (+4/+3) at 1.14 eV; (+3/+2) at 2.09 eV; (+2/+1) at 2.74 eV; (+1/−1) at 3.36 eV; (−1/−2) at 4.28 eV.", "At a charge of −2, it has 1 Mo at 1.78 Å and 2 Y at 2.34 Å, where O had 1 Mo at 1.80 Å and 2 Y at 2.40 Å. At a charge of −1, with one unpaired electron and 72% of the atoms' spin on one C and one O, it has 1 Mo at 1.86 Å and 2 Y at 2.43 Å, where O had 1 Mo at 1.80 Å and 2 Y at 2.40 Å. At a charge of +1, with one unpaired electron and 58% of the atoms' spin on one C and one O, it has 1 O at 1.34 Å, 1 Mo at 1.99 Å and 1 Y at 2.55 Å, where O had 1 Mo at 1.80 Å and 2 Y at 2.40 Å (of which 1 Y is now 2.95 Å away), and lies 1.0 Å off the site, and 3 O atoms have moved 0.6 to 0.7 Å off their sites. At a charge of +2, it has 2 O at 1.39 Å, where O had 1 Mo at 1.80 Å and 2 Y at 2.40 Å (of which 2 Y are now 3.01 Å away and 1 Mo is now 2.05 Å away), and lies 1.5 Å off the site, and 2 O atoms have moved 0.7 Å towards the defect's site. At a charge of +3, with one unpaired electron and 51% of the atoms' spin on one C and one Mo, it has 2 O at 1.33 Å, where O had 1 Mo at 1.80 Å and 2 Y at 2.40 Å (of which 2 Y are now 3.07 Å away and 1 Mo is now 2.15 Å away), and lies 1.5 Å off the site, and 2 O atoms have moved 0.8 Å towards the defect's site.", "At a charge of +4, HSE06 leaves a force of 1.0 eV/Å, net of any in the perfect cell, on an atom, so that state might gain up to some tenths of an eV by relaxing.", "No charge more positive than +4 was calculated, though it may reach one, so a level may be missing. Only the nearest neighbours are listed, so longer bonds may be left out.", "In the study in r²SCAN, the last electron at a charge of −2 is bound hardly more deeply, if at all, than one that traps itself in the perfect crystal, which gains 0.67 eV with its self-interaction avoided. So it may belong or pass to the host, and that charge may not be stable. In such a compound of Mo, HSE06's gap may be too wide as well as too narrow, and the levels' depths err with it.", "The remaining notes are on the crystal's structure and ground state.", "The crystal lies 8 meV per atom above another structure of this formula, one built by analogy with a form of Sm₂Mo₃O₁₂, in space group C2/c."], "on_the_method": {"known_error": "Only two deep acceptors' levels were checked, which were 0.06 and 0.13 eV deeper than measured."}}, "run_times": {"this_property": ["Our DFT code, r²SCAN single point (34 atoms, 3×3×3 k-mesh): 24 s on 4 vCPUs (Intel Xeon).", "Our DFT code, HSE06 single point with band energies (34 atoms, 8 k-points, bands at 1 k-point): 2.3 min on 16 vCPUs (Intel Xeon).", "Our DFT code, r²SCAN single point with band energies (34 atoms, 32 k-points, bands at 4 k-points): 42 s on 4 vCPUs (Intel Xeon).", "Our DFT code, r²SCAN DFPT Γ-point phonons, permittivity and Born charges with their ground state (34 atoms, 3×3×3 k-mesh, further k-points of its own for the field's response): 1.7 min on 16 vCPUs (AMD EPYC).", "pydefect, finite-size charge corrections, 32 runs: 2 to 3 s each on 4 vCPUs, summing to 70 s.", "Its runs, timed or not, include those on the perfect crystal, and the semilocal search for the defect's structures."]}}